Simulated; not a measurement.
{"formula": "CaScIn2", "space_group": "P4/mmm", "property": "optical response and colour of a metal", "method": {"name": "r²SCAN", "program": "dft", "known_error": "In our tests on 21 metals, its reflectance near 633 nm missed the measured one by 4 percentage points in the median, but by 19 to 28 in copper, TiN and AuAl₂, and in an earlier test by 38 in VN."}, "notes": ["The spectrum is that of independent particles, without local fields or spin–orbit coupling. The free electrons' damping isn't calculated, but taken as 0.1 eV. The transitions between bands are smeared by 0.1 eV, and their lifetimes, which would smooth peaks and dips, are left out.", "A reflectance is a flat surface's at normal incidence, and the colour is that of its mirror reflection in daylight. They and ε are means over polarisations. The film is free-standing and has that mean ε, and the sunlight is AM1.5G. The sphere is far smaller than the wavelength, and a value for a range is a mean over photon energy.", "The lowest plasmon is taken as the first energy at which ε₁ rises through zero with an ε₂ under 2, or under 5 if that zero is sharp. The strongest peak of energy loss can lie far higher. Over 8 eV ε₁ often grazes zero, so the plasmon can be many eV wide, and another zero could have counted. Its energy hasn't been tested against measurement."], "values": {"unscreened_plasma_energy_of_free_electrons_eV": 4.48, "least_unscreened_plasma_energy_over_polarisations_eV": 4.32, "polarisation_of_plasmon_and_onset": "none, as they are those of the mean ε", "lowest_plasmon_eV": 11.86, "interband_onset_eV": null, "reflectance_percent": {"450 nm": 57, "550 nm": 60, "633 nm": 56, "650 nm": 56}, "permittivity_at_633_nm": {"ε1": 0.88, "ε2": 25}, "interband_ε2": {"0.5 eV": 12, "0.75 eV": 27, "1 eV": 22, "1.25 eV": 23, "1.5 eV": 21, "2 eV": 25, "3 eV": 12, "5 eV": 6.5}, "colour_CIELAB": {"L*": 81, "a*": -3, "b*": 2, "C*": 3}, "sunlight_absorbed_by_an_opaque_piece_percent": 42, "daylight_through_a_10_nm_film_percent": 20, "width_of_hyperbolic_range_eV": 0.0, "absorption_of_a_small_sphere_in_water_um2_per_um3": {"400 to 700 nm": 16, "700 to 1350 nm": 5.4}, "mean_interband_ε2_from_800_to_2500_nm": 22}, "structure": {"cell": {"a": 3.639, "c": 7.574}, "sites": [["Ca", "1a", 0, 0, 0], ["Sc", "1b", 0, 0, 0.5], ["In", "2h", 0.5, 0.5, 0.2736]], "relaxed_in": "r²SCAN", "starting_structure": "a calculated one from the Alexandria database"}, "ground_state": {"method": "r²SCAN", "program": "dft", "energy_above_hull_meV_per_atom": 32, "magnetic_order": "none"}, "notes_on_the_results": {"notes": ["The free electrons' plasma energy is 4.48 eV (4.3 across c and 4.8 along c). The mean ε₁ first rises through zero at 1.01 eV, but with an ε₂ of 24 that is too damped to count as a plasmon. The lowest zero that is sharp, or has little loss, is the plasmon at 11.86 eV.", "Up to 8 eV, the mean ε₂ of the transitions between bands has local peaks of 26 at 0.8 eV and 24 at 1.9 eV. It is already over 1 at 0.3 eV, the lowest energy that is looked at, so no onset is given. A clear window, in which it stays under 1 just above the plasmon, is looked for only where the plasmon lies under 5 eV.", "At 633 nm, by axis, ε is 1.7 + 28i across c and −0.81 + 19i along c. Depending on the polarisation, it reflects 58% across c and 53% along c, a contrast of 4 points by the unrounded values.", "The absorption of a small sphere of it in water has no strong, clear peak between 0.5 and 5 eV, but rises to 82 μm² per μm³ by 5 eV. The sphere's plasmon needs ε₁ near −3.5 and a small ε₂.", "From 0.88 eV to 2.02 eV, ε₁ is negative for one polarisation and positive for another. But to count as hyperbolic it has to be larger in size than ε₂ in both, and no such range is 0.05 eV wide. Within that stretch it comes nearest at 1.40 eV, where ε is 8.8 + 23i across c and −8.0 + 22i along c."]}, "run_times": {"this_property": ["r²SCAN single point with independent-particle optics (4 atoms, 576 k-points, 64 bands, k·p interpolation between the k-points): 31 s on 4 vCPUs (AMD EPYC)."]}}